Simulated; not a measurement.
{"material": "Pnma Ru₂Si(100) on P6₃/mmc Nb₄AlC₃(0001)", "family": "joints between two conductors", "design": {"substrate": "Nb4AlC3", "film": "Ru2Si", "fit": 1}, "method": "One abrupt interface between two stoichiometric slabs in vacuum, at 0 K, with the film strained to the substrate. Indices are on the axes of each space group's standard setting. Each crystal was relaxed beforehand in r²SCAN+rVV10 in VASP. The learned potential PET-MAD ranked its faces and endings, and with D3 chose the arrangement, and but for magnetic metals and some other magnets set the film's thinning and inner displacements and each slab's far face, which DFT holds as they are. r²SCAN+rVV10 in our DFT code (PAW, 480 eV, dipole correction) relaxed up to 6 Å on each side of the interface, and the same atoms of each slab alone, for up to three pairs of endings. The values are those of the pair with the highest work of separation less the cost of its two cuts, which is the potential's less what the bare slabs gain in DFT.", "check_against_measurements": {"summary": "The works were compared with published values for 30 pairs. The 6 pairs of solid elements, whose values rest on estimated surface energies, were 0.27 J/m² off (root mean square), but the 24 of a metal on a carbide, nitride or boride, mostly measured as liquid drops and then raised by 28% (the median by which the solid metals' calculated surface energies exceed their liquids' measured surface tensions), were 1.3 J/m² too high on average, and their differences hardly beat predicting none (1.15 against 1.26 J/m²). The work functions of 41 faces, nearly all of elements, were 0.31 eV off, and 0.11 eV too low on average. Works between other compounds, and the distance, are unchecked. About a fifth of the library was added after this comparison: most of its magnets, ordered alloys and semimetals, every crystal of over 24 atoms, and those with Pr, Nd or a noble gas.", "properties": {"work of separation": {"bar": "missed, with an error in a change of 1.18 J/m², against a bar of 0.45 and 1.44 for predicting no change", "least_change_taken_as_resolved": "1.45 J/m²"}, "contact potential": {"bar": "missed, with an error in a change of 0.41 eV, against a bar of 0.30 and 0.82 for predicting no change", "least_change_taken_as_resolved": "0.45 eV"}}}, "warnings": ["Nothing tests how far the two crystals would react in time, or whether this interface could be grown. Other faces, endings or oxygen contents can give very different values."], "caution": "Some of these results are doubtful; see the notes after them.", "substrate": {"formula": "Nb4AlC3", "space_group": "P6_3/mmc", "lattice_lengths_A": [3.135, 3.135, 24.262], "face": "(0001)", "cells_in_the_ending": 1, "outer_planes_before_relaxing": "Al, Nb at 2.3 Å", "on_the_relaxed_bare_face": "each element's outermost atom lies at a depth of 0.0 Å for Al, 2.2 Å for Nb and 3.4 Å for C", "bare_work_function_eV": 4.28}, "film": {"formula": "Ru2Si", "space_group": "Pnma", "lattice_lengths_A": [5.26, 4.004, 7.383], "face": "(100)", "cells_in_the_ending": 1, "outer_planes_before_relaxing": "Ru₂, RuSi at 1.0 Å, RuSi at 1.7 Å, Ru₂ at 2.7 Å", "on_the_relaxed_bare_face": "each element's outermost atom lies at a depth of 0.0 Å for Ru and 0.8 Å for Si", "note": "The lattice lengths are the unstrained crystal's, and the bare levels the strained film's.", "bare_work_function_eV": 4.27}, "fit": "2 cells of Ru₂Si(100) on 7 of Nb₄AlC₃(0001), with [01-1] along [5-4-10], in 59.6 Å² and 116 atoms; the film is strained by +3.6% and −2.7% in the plane and +0.0% along its normal", "values": {"work_of_separation_J_per_m2": 5.31, "shortest_distance_across_A": 2.4, "contact_potential_eV": -0.01}, "standard_errors": {}, "definitions": {"work_of_separation_J_per_m2": "The energy to part the interface into two relaxed slabs, with the film still strained.", "shortest_distance_across_A": "The shortest distance between an atom of the substrate and one of the film.", "contact_potential_eV": "The film's work function less the substrate's, on the bare faces that join."}, "search": ["the learned potential PET-MAD, with D3's dispersion, relaxed 120 placings of 6 pairs of endings, and has a work of separation of 5.32 J/m² for this one", "Nb₄AlC₃ ends, before relaxing and in one cell of its face, in Al, Nb at 2.3 Å", "Ru₂Si ends, before relaxing and in one cell of its face, in Ru₂, RuSi at 1.0 Å, RuSi at 1.7 Å, Ru₂ at 2.7 Å"], "other_endings": ["in the same DFT with Nb₄AlC₃ ending in Nb, C at 1.2 Å, Nb at 2.5 Å, which ranks 0.18 J/m² behind: contact potential −0.33 eV and work of separation 5.14 J/m², with a bare work function of 4.60 eV for Nb₄AlC₃ and Ru–Nb nearest across (its joined cell's furthest atom, of Si, moved 0.89 Å)", "in the same DFT with Nb₄AlC₃ ending in Nb, C at 1.2 Å, Nb at 2.5 Å and Ru₂Si ending in RuSi, Ru₂ at 1.1 Å, RuSi at 2.0 Å, RuSi at 2.7 Å, which ranks 0.75 J/m² behind: contact potential +0.27 eV and work of separation 4.50 J/m², with a bare work function of 4.60 eV for Nb₄AlC₃, a bare work function of 4.88 eV for Ru₂Si and Si–Nb nearest across (its joined cell's furthest atom, of Si, moved 0.64 Å)"], "bonding": "shortest distance across 2.40 Å (Ru–Al, the film's atom first); contacts within 1.17 times their covalent radii and 0.7 Å of both atoms' shortest: Ru–Al 35.2 per nm² at 2.40–3.04 Å, Si–Al 5.0 per nm² at 2.68–2.71 Å", "structure": {"cell_A": [[-1.568, 8.146, 0.0], [-6.271, -5.43, 0.0], [0.0, 0.0, 38.4]], "symbols": "Nb C Nb C Nb C Nb Al Nb C Nb C Nb C Nb Al Nb C Nb C Nb C Nb Al Nb C Nb C Nb C Nb Al Nb C Nb C Nb C Nb Al Nb C Nb C Nb C Nb Al Nb C Nb C Nb C Nb Al Ru Si Si Ru Ru Ru Ru Si Si Ru Ru Ru Ru Si Si Ru Ru Ru Ru Si Si Ru Ru Ru Ru Si Si Ru Ru Ru Ru Si Si Ru Ru Ru Ru Si Si Ru Ru Ru Ru Si Si Ru Ru Ru Ru Si Si Ru Ru Ru Ru Si Si Ru Ru Ru", "substrate_atoms": 56, "positions_from_the_learned_potential_A": [[-4.7, -2.72, 7.59], [-3.13, -1.81, 8.7], [-4.7, -0.9, 10.08], [-4.7, -2.72, 11.37], [-3.17, -1.8, 12.75], [-4.71, -0.92, 14.13], [-4.71, -2.76, 15.34], [-4.64, -1.19, 17.73], [-6.27, -0.0, 7.59], [-4.7, 0.9, 8.7], [-6.27, 1.81, 10.08], [-6.27, -0.0, 11.37], [-4.7, 0.87, 12.75], [-6.24, 1.8, 14.01], [-6.24, 0.05, 15.32], [-4.23, 1.37, 17.42], [-3.13, -0.0, 7.59], [-1.57, 0.9, 8.7], [-3.13, 1.81, 10.08], [-3.13, -0.0, 11.37], [-1.58, 0.9, 12.71], [-3.14, 1.75, 14.02], [-3.09, -0.04, 15.3], [-1.23, 1.14, 17.32], [-4.7, 2.71, 7.59], [-3.13, 3.62, 8.7], [-4.7, 4.53, 10.08], [-4.7, 2.71, 11.37], [-3.14, 3.62, 12.69], [-4.75, 4.56, 14.0], [-4.69, 2.76, 15.12], [-4.18, 4.55, 17.66], [-7.84, 2.71, 7.59], [-6.27, 3.62, 8.7], [-6.27, -3.62, 10.08], [-7.84, 2.71, 11.37], [-6.27, 3.64, 12.71], [-6.27, -3.58, 14.03], [-0.03, -0.01, 15.07], [-6.45, 2.99, 17.35], [-1.57, 2.71, 7.59], [-6.27, -1.81, 8.7], [-1.57, 4.53, 10.08], [-1.57, 2.71, 11.37], [-6.24, -1.79, 12.77], [-1.51, 4.55, 14.0], [-1.61, 2.73, 15.14], [-1.09, 4.16, 17.42], [-3.13, 5.43, 7.59], [-1.57, 6.33, 8.7], [-1.57, -0.9, 10.08], [-3.13, 5.43, 11.37], [-1.54, 6.33, 12.7], [-1.6, -0.93, 13.98], [-3.11, 5.38, 15.1], [-2.28, 6.66, 17.35], [-4.73, -1.12, 30.81], [-4.77, 5.26, 30.42], [-3.9, 1.08, 30.2], [-5.5, 2.93, 29.73], [-5.58, -3.31, 29.26], [-3.05, 3.27, 29.19], [-4.68, 5.15, 28.08], [-4.71, -1.15, 28.29], [-5.41, 2.83, 27.41], [-3.83, 1.0, 27.5], [-5.29, -3.64, 26.59], [-3.26, 3.52, 26.5], [-4.72, -1.14, 25.74], [-4.7, 5.18, 25.53], [-3.92, 1.11, 25.04], [-5.5, 2.94, 24.82], [-5.65, -3.24, 24.01], [-2.92, 3.13, 23.92], [-4.61, 5.07, 23.15], [-4.61, -1.28, 22.84], [-5.45, 2.89, 22.37], [-3.9, 1.04, 22.31], [-5.23, -3.59, 21.39], [-3.27, 3.52, 21.28], [-4.84, -1.0, 20.45], [-3.31, -2.78, 20.07], [-4.01, 1.2, 20.0], [-5.39, 3.08, 19.58], [-5.81, -3.19, 18.79], [-2.58, 2.72, 18.7], [-1.6, 1.59, 30.81], [-1.64, 7.97, 30.42], [-0.76, 3.8, 30.2], [-2.36, 5.64, 29.73], [-2.45, -0.59, 29.26], [-6.19, 0.55, 29.19], [-1.55, 7.87, 28.08], [-1.58, 1.57, 28.29], [-2.28, 5.55, 27.41], [-6.96, -1.71, 27.5], [-2.16, -0.93, 26.59], [-6.4, 0.8, 26.5], [-1.58, 1.58, 25.74], [-1.57, 7.9, 25.53], [-0.79, 3.83, 25.04], [-2.37, 5.65, 24.82], [-2.52, -0.53, 24.01], [-6.05, 0.39, 23.91], [-1.52, 7.83, 23.12], [-1.52, 1.5, 23.06], [-2.34, 5.58, 22.37], [-7.0, -1.64, 22.3], [-2.22, -0.97, 21.39], [-6.54, 0.95, 21.23], [-1.48, 1.47, 20.73], [-1.59, 7.9, 19.82], [-0.86, 3.92, 19.98], [-2.57, 5.54, 19.56], [-2.54, -0.28, 18.8], [-6.29, 0.63, 18.62]], "relaxed_positions_A": [[-4.7, -2.72, 7.59], [-3.13, -1.81, 8.7], [-4.7, -0.9, 10.08], [-4.7, -2.72, 11.37], [-3.14, -1.8, 12.72], [-4.7, -0.91, 14.04], [-4.69, -2.76, 15.22], [-4.72, -1.28, 17.45], [-6.27, -0.0, 7.59], [-4.7, 0.9, 8.7], [-6.27, 1.81, 10.08], [-6.27, -0.0, 11.37], [-4.7, 0.91, 12.73], [-6.25, 1.81, 14.03], [-6.25, 0.02, 15.28], [-4.52, 1.34, 17.42], [-3.13, -0.0, 7.59], [-1.57, 0.9, 8.7], [-3.13, 1.81, 10.08], [-3.13, -0.0, 11.37], [-1.58, 0.91, 12.71], [-3.13, 1.79, 14.04], [-3.11, -0.03, 15.28], [-1.45, 1.17, 17.47], [-4.7, 2.71, 7.59], [-3.13, 3.62, 8.7], [-4.7, 4.53, 10.08], [-4.7, 2.71, 11.37], [-3.13, 3.62, 12.7], [-4.73, 4.55, 13.98], [-4.69, 2.76, 15.19], [-4.41, 4.78, 17.7], [-7.84, 2.71, 7.59], [-6.27, 3.62, 8.7], [-6.27, -3.62, 10.08], [-7.84, 2.71, 11.37], [-6.27, 3.63, 12.71], [-6.29, -3.6, 14.01], [-0.04, -0.01, 15.12], [-6.63, 3.17, 17.4], [-1.57, 2.71, 7.59], [-6.27, -1.81, 8.7], [-1.57, 4.53, 10.08], [-1.57, 2.71, 11.37], [-6.27, -1.81, 12.73], [-1.54, 4.53, 13.98], [-1.57, 2.73, 15.19], [-1.48, 4.37, 17.43], [-3.13, 5.43, 7.59], [-1.57, 6.33, 8.7], [-1.57, -0.9, 10.08], [-3.13, 5.43, 11.37], [-1.55, 6.34, 12.7], [-1.59, -0.93, 13.98], [-3.12, 5.4, 15.13], [-2.51, 6.8, 17.4], [-4.96, -1.11, 30.86], [-5.0, 5.26, 30.48], [-4.13, 1.09, 30.26], [-5.73, 2.94, 29.78], [-5.81, -3.3, 29.31], [-3.28, 3.27, 29.24], [-4.91, 5.16, 28.14], [-4.94, -1.14, 28.35], [-5.64, 2.84, 27.46], [-4.05, 1.01, 27.55], [-5.52, -3.64, 26.65], [-3.49, 3.52, 26.56], [-4.95, -1.13, 25.8], [-4.93, 5.19, 25.58], [-4.15, 1.12, 25.1], [-5.73, 2.94, 24.88], [-5.88, -3.24, 24.06], [-3.17, 3.16, 23.98], [-4.87, 5.11, 23.15], [-4.88, -1.21, 23.1], [-5.73, 2.94, 22.42], [-4.15, 1.1, 22.41], [-5.57, -3.59, 21.38], [-3.53, 3.57, 21.31], [-5.01, -1.08, 20.73], [-3.44, -2.86, 20.27], [-4.25, 1.28, 20.11], [-5.74, 3.03, 19.63], [-6.1, -2.86, 18.71], [-2.96, 2.82, 18.62], [-1.82, 1.6, 30.86], [-1.86, 7.98, 30.48], [-0.99, 3.81, 30.26], [-2.59, 5.65, 29.78], [-2.67, -0.59, 29.31], [-6.41, 0.56, 29.24], [-1.77, 7.88, 28.14], [-1.8, 1.57, 28.35], [-2.5, 5.55, 27.46], [-7.19, -1.71, 27.55], [-2.38, -0.92, 26.65], [-6.62, 0.81, 26.56], [-1.81, 1.58, 25.8], [-1.8, 7.9, 25.58], [-1.01, 3.83, 25.1], [-2.59, 5.66, 24.88], [-2.74, -0.52, 24.06], [-6.32, 0.45, 24.0], [-1.75, 7.84, 23.19], [-1.75, 1.51, 23.05], [-2.6, 5.64, 22.41], [-7.26, -1.61, 22.41], [-2.44, -0.88, 21.4], [-6.73, 0.91, 21.34], [-1.77, 1.56, 20.68], [-1.84, 7.95, 19.96], [-1.2, 3.93, 20.09], [-2.7, 5.68, 19.59], [-2.98, -0.21, 18.79], [-6.18, 0.22, 18.8]], "largest_force_eV_per_A": 0.028}, "notes_on_the_results": {"warnings": ["The joined cell has rearranged, moving an atom of Al in Nb₄AlC₃ by 1.7 Å, and another search could end elsewhere."]}, "run_times": ["structure search with the learned potential PET-MAD and D3 (116 atoms): 394 s on 16 vCPUs (AMD EPYC).", "r²SCAN+rVV10 relaxation of a slab in our DFT code, 8 runs (56 to 116 atoms): 65 to 725 s each on 16 vCPUs (Intel Xeon).", "r²SCAN+rVV10 single point of a slab in our DFT code, 3 runs (116 atoms): 235 to 268 s each on 60 vCPUs (AMD EPYC, Intel Xeon).", "r²SCAN+rVV10 single point of a slab in our DFT code, 4 runs (56 to 60 atoms): 62 to 134 s each on 16 vCPUs (AMD EPYC, Intel Xeon)."]}